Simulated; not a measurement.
{"formula": "TiCrIr2B2", "space_group": "P-62m", "property": "orbital make-up of the electronic states", "method": {"name": "r²SCAN, with Löwdin's projections of the states", "program": "our DFT code", "known_error": "In our tests on 61 crystals, our DFT code and VASP agreed within 0.05 eV on a centre and 1 point on a share nine times in ten, but another choice of orbitals often changes a share by 10 to 60% of itself, and typically moves a centre by 0.1 eV, or by 0.3 for an early metal's d and 0.7 for a metal's p."}, "notes": ["Our DFT code projects the states on free atoms' orbitals, made orthogonal by Löwdin's method, and our own script averages over energy, so counts and shares are approximate.", "A shell's centre is the mean energy of the middle 80% of its filled states, over all its element's atoms, and its marks are the means around their 10% and 90% points. Its count includes its share of the bonds, so a formally empty shell has one too.", "Energies are from the Fermi level, and states are counted down to −12 eV, or −17 for Ti 3d, Cr 3d and B 2p. A shell may have gaps between its marks, so its centre is a mean and needn't be a level. Weight in a distant band can pull a mark far out, and the centre too.", "Densities of states are of both spins, and are converged to about 5%, except beside narrow peaks and in dips. Those at the Fermi level are averaged over about 0.1 eV, so beside a steep edge they take in its tail.", "The rest of the states lies in shells that aren't named, such as most elements' outer s, or in no orbital, as between the atoms. Most metals' empty p shells aren't projected on, so their neighbours' counts and shares take in part of that weight.", "These states are calculated without spin–orbit coupling, which would split Ir 5d.", "The remaining notes are on the crystal's structure and ground state.", "r²SCAN puts the magnetic metals Cr, Fe and Co too low in energy beside many of their compounds, so one that has been made can seem unstable, most of all where that element is among its competing phases.", "r²SCAN can give a metal moments that are too large, or that the real one lacks, and can choose the wrong order."], "caution": "The crystal's structure or ground state is in some doubt; see the notes after the results.", "values": {"filled_shells": {"Ti 3d": {"electrons_per_atom": 2.8, "centre_eV": -3.38, "lower_mark_eV": -6.7, "upper_mark_eV": -1.0}, "Cr 3d": {"electrons_per_atom": 5.0, "centre_eV": -2.76, "lower_mark_eV": -6.3, "upper_mark_eV": -0.7}, "Ir 5d": {"electrons_per_atom": 7.8, "centre_eV": -4.15, "lower_mark_eV": -6.9, "upper_mark_eV": -1.6}, "B 2p": {"electrons_per_atom": 2.7, "centre_eV": -5.21, "lower_mark_eV": -8.7, "upper_mark_eV": -1.9}}, "states_at_the_fermi_level_per_eV_per_atom": 0.31, "mean_states_per_eV_per_atom_in_ranges_from_the_fermi_level": {"−1.5 to 0 eV": 0.42, "−0.3 to 0 eV": 0.3, "0 to 0.3 eV": 0.64, "0 to 1.5 eV": 0.85}, "shares_at_the_fermi_level_percent": {"Ir 5d": 32, "Ti 3d": 30, "Cr 3d": 25, "B 2p": 8, "the rest": 5}, "states_at_the_fermi_level_per_eV_per_atom_of_its_element": {"Ti 3d": 0.56, "Cr 3d": 0.47, "Ir 5d": 0.3, "B 2p": 0.072}}, "structure": {"cell": {"a": 8.5, "c": 3.246}, "sites": [["Ti", "3f", 0.415, 0, 0], ["Cr", "3f", 0.8244, 0, 0], ["Ir", "6k", 0.1873, 0.7259, 0.5], ["B", "1b", 0, 0, 0.5], ["B", "2c", "1/3", "2/3", 0], ["B", "3g", 0.2035, 0, 0.5]], "relaxed_in": "r²SCAN", "starting_structure": "a calculated one from the Materials Project"}, "ground_state": {"method": "r²SCAN", "program": "our DFT code", "energy_above_hull_meV_per_atom": 46, "magnetic_order": "ferrimagnetic", "kind_of_order_is_decided_in_this_method": false}, "notes_on_the_results": {"notes": ["Within 1.5 eV of the Fermi level the density of states, per eV and atom and averaged over about 0.1 eV, is highest (0.98) at +0.45 eV. Within 1.5 eV of the Fermi level it is lowest (0.26) at −0.10 eV.", "The remaining notes are on the crystal's structure and ground state.", "The magnetic order is undecided, since most of the net moment is that of Cr spins, alone or in chains or layers, on which the other spins' couplings largely cancel, and no order was obtained that differs only in that these alternate.", "A non-collinear magnetic order, of which none was calculated, is likely to be lower.", "In its magnetic order, a distortion strains the crystal by up to 0.2% and shifts atoms by up to 0.03 Å, which is averaged out in the structure that is given."]}, "run_times": {"this_property": ["Our DFT code, r²SCAN single point with density of states (18 atoms, 275 k-points, 1,620-point k-mesh for the density of states, spin-polarised): 2.5 min on 16 vCPUs (AMD EPYC)."]}}